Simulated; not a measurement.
{"formula": "MgHfAgAu", "space_group": "F-43m", "property": "orbital make-up of the electronic states", "method": {"name": "r²SCAN, with Löwdin's projections of the states", "program": "our DFT code", "known_error": "In our tests on 61 crystals, our DFT code and VASP agreed within 0.05 eV on a centre and 1 point on a share nine times in ten, but another choice of orbitals often changes a share by 10 to 60% of itself, and typically moves a centre by 0.1 eV, or by 0.3 for an early metal's d and 0.7 for a metal's p."}, "notes": ["Our DFT code projects the states on free atoms' orbitals, made orthogonal by Löwdin's method, and our own script averages over energy, so counts and shares are approximate.", "A shell's centre is the mean energy of the middle 80% of its filled states, over all its element's atoms, and its marks are the means around their 10% and 90% points. Its count includes its share of the bonds, so a formally empty shell has one too.", "Energies are from the Fermi level, and states are counted down to −12 eV, or −17 for Hf 5d. A shell may have gaps between its marks, so its centre is a mean and needn't be a level. Weight in a distant band can pull a mark far out, and the centre too.", "Densities of states are of both spins, and are converged to about 5%, except beside narrow peaks and in dips. Those at the Fermi level are averaged over about 0.1 eV, so beside a steep edge they take in its tail.", "The rest of the states lies in shells that aren't named, such as most elements' outer s, or in no orbital, as between the atoms. Most metals' empty p shells aren't projected on, so their neighbours' counts and shares take in part of that weight.", "These states are calculated without spin–orbit coupling, which would split Au 5d and Hf 5d."], "structure": {"cell": {"a": 6.651}, "sites": [["Mg", "4a", 0, 0, 0], ["Hf", "4b", 0.5, 0.5, 0.5], ["Ag", "4c", 0.25, 0.25, 0.25], ["Au", "4d", 0.75, 0.75, 0.75]], "relaxed_in": "r²SCAN", "starting_structure": "a calculated one from the Alexandria database"}, "values": {"filled_shells": {"Hf 5d": {"electrons_per_atom": 3.4, "centre_eV": -2.36, "lower_mark_eV": -6.0, "upper_mark_eV": -0.2}, "Ag 4d": {"electrons_per_atom": 9.7, "centre_eV": -5.49, "lower_mark_eV": -6.3, "upper_mark_eV": -4.4}, "Au 5d": {"electrons_per_atom": 9.6, "centre_eV": -5.31, "lower_mark_eV": -6.1, "upper_mark_eV": -4.2}}, "states_at_the_fermi_level_per_eV_per_atom": 0.43, "mean_states_per_eV_per_atom_in_ranges_from_the_fermi_level": {"−1.5 to 0 eV": 0.52, "−0.3 to 0 eV": 0.57, "0 to 0.3 eV": 0.32, "0 to 1.5 eV": 0.34}, "shares_at_the_fermi_level_percent": {"Hf 5d": 63, "Au 5d": 5, "Ag 4d": 4, "the rest": 27}, "states_at_the_fermi_level_per_eV_per_atom_of_its_element": {"Hf 5d": 1.08, "Ag 4d": 0.077, "Au 5d": 0.09}}, "ground_state": {"method": "r²SCAN", "program": "our DFT code", "energy_above_hull_meV_per_atom": 47, "magnetic_order": "none"}, "notes_on_the_results": {"notes": ["Within 1.5 eV of the Fermi level the density of states, per eV and atom and averaged over about 0.1 eV, is highest (0.64) at the upper end of that range. Within 1.5 eV of the Fermi level it is lowest (0.23) at +0.45 eV."]}, "run_times": {"this_property": ["Our DFT code, r²SCAN single point with density of states (4 atoms, 9×9×9 k-mesh, 17×17×17 k-mesh for the density of states): 24 s on 4 vCPUs (AMD EPYC)."]}}